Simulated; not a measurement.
{"formula": "NiAu6", "space_group": "C2/m", "property": "plasma frequency and Fermi velocity", "method": {"name": "r²SCAN", "program": "The DFT code and BoltzTraP2 26.3.1", "known_error": "In our tests on 28 metals, its plasma frequencies missed the measured ones by 13% in the median and were mostly too high, most of all in the magnets Fe and FeSn, at 1.7 and 2.6 times the measured."}, "notes": ["BoltzTraP2 interpolated the bands from 13984 irreducible k-points. The sums over the Fermi surface are at 300 K, without spin–orbit coupling. The plasma frequency is Drude's, unscreened. All electrons are taken to have one mean free path λ, which isn't calculated. Correlations that make electrons heavier are left out.", "These are the figures of the magnetic order that is given, and can change much with that order.", "The remaining notes are on the crystal's structure and ground state.", "r²SCAN can give a metal moments that are too large, or that the real one lacks, and can choose the wrong order."], "caution": "The crystal's structure or ground state is in some doubt; see the notes after the results.", "values": {"plasma_frequency_eV": 5.45, "rms_fermi_velocity_1e5_m_per_s": 6.62, "resistivity_times_mean_free_path_1e-16_ohm_m2": 12.5, "lowest_plasma_frequency_eV": 4.49, "highest_plasma_frequency_eV": 5.95, "resistivity_times_mean_free_path_along_best_axis_1e-16_ohm_m2": 10.8, "resistivity_times_mean_free_path_along_worst_axis_1e-16_ohm_m2": 17.4}, "structure": {"cell": {"a": 7.5, "b": 4.848, "c": 7.425, "beta": 119.41}, "sites": [["Ni", "2a", 0, 0, 0], ["Au", "4i", 0.1368, 0, 0.4163], ["Au", "4i", 0.29, 0, 0.863], ["Au", "4i", 0.421, 0, 0.2805]], "relaxed_in": "r²SCAN", "starting_structure": "a calculated one from the Alexandria database"}, "ground_state": {"method": "r²SCAN", "program": "dft", "energy_above_hull_meV_per_atom": 78, "magnetic_order": "antiferromagnetic"}, "notes_on_the_results": {"notes": ["The plasma frequency is 5.95 eV at 14° from the normal to the bc plane, 5.79 along b and 4.49 at 14° from c, with a root mean square of 5.45. On their own k-mesh, these sums have 0.44 states per eV and atom at the Fermi level.", "The resistivity times λ is 10.8 × 10⁻¹⁶ Ω m² at 10° from the normal to the bc plane, 11.1 along b and 17.4 at 10° from c, with a harmonic mean of 12.5.", "The remaining notes are on the crystal's structure and ground state.", "The crystal's relaxation began in space group R-3m with 7 atoms in the primitive cell, and didn't keep that symmetry.", "Against the structure on which the magnetic orders were first compared, the lowest one's relaxation strains the crystal by up to 12.2% and shifts atoms by up to 0.05 Å."]}, "run_times": {"this_property": ["r²SCAN single point with band energies, 68 runs (14 atoms, 800 k-points, spin-polarised): from 81 s to 3.9 min (both of those: bands at 359 k-points) on 16 vCPUs (AMD EPYC), summing to 2.6 h.", "BoltzTraP2, band interpolation and Boltzmann transport, 4 runs (14 atoms, 24 bands): from 12 s (95 irreducible k-points) to 33 s (1,818 irreducible k-points) on 4 vCPUs (AMD EPYC), summing to 77 s.", "BoltzTraP2, band interpolation and Boltzmann transport, 2 runs (14 atoms, 24 bands): 93 s (5,140 irreducible k-points) and 12 min (13,984 irreducible k-points) on 32 vCPUs.", "Together these used 49 vCPU-hours."]}}